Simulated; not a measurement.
{"material": "amorphous SiO₂/largely crystalline HfO₂ with an oxide layer of 50% Ta and 50% V", "family": "dipole layers between amorphous silica and largely crystalline hafnia", "design": {"dopant": "Ta", "codopant": "V", "share": 50}, "added_cations_1e14_per_cm2": {"Ta": 3.63, "V": 3.63}, "method": "Learned potentials made this structure. NEP89 quenched the two films, and PET-MAD relaxed them, and then, with every mass set to 25 u, melted the middle of the stack at 5000 K, held it at 3200 K for 4.5 ps, cooled it to 1400 K in 9 ps and then to 100 K, and relaxed it. r²SCAN at 500 eV (PAW, Γ point, dipole correction) then relaxed it for up to 12 steps, towards 0.12 eV/Å. Atoms tagged 0 stayed where the potentials put them, and those tagged 2 moved as one body. The undoped stacks' and crystalline oxides' values were calculated beforehand in the DFT code, with the same PAW files. A threshold shift is the vacuum step of a blank, which is the same stack with a layer of HfO₂, less this stack's.", "check_against_measurements": "This method missed its check: for six elements, differences between mean shifts were 0.32 V off, where 0.25 was allowed and predicting no change gives 0.44. That supports a large change's direction, and not its size. The other quantities are unchecked. No measured shift was compared for V.", "limits": "There is no silicon channel, gate metal or fixed charge, and the layer was put at the interface by hand. The potentials have no explicit long-range electrostatics. PET-MAD's energies favour large dipoles more than r²SCAN's do, so it probably exaggerates differences between layers. The slab's free faces can set its gap. The melt's height is fixed by an assumed volume for each oxide, which the added thickness mostly repeats.", "note": "This is one small glass. Its step scatters from glass to glass by 0.6 to 1.2 V, depending on the layer, so only the mean of many is a prediction. A state's shares are as the DFT code divides it among the atoms, and another division would give other shares.", "zero_of_the_shifts": "The blank only adds HfO₂ to HfO₂, which should shift nothing, yet its vacuum step lies 0.26 ± 0.05 V from that of the stack with no layer, for an unknown cause. So the zero of these shifts is unsure by about that much, and those from the blank were mostly more negative than the measured ones.", "threshold_shift_of_all_cells_V": {"mean": -0.324, "standard_error": 0.056, "cells": 124, "mean_from_the_stack_with_no_layer": -0.07}, "r2SCAN": {"vacuum_step_hafnia_less_silica_eV": -0.877, "slab_gap_eV": 2.66, "highest_filled_state_shares": {"O": 0.94, "Si": 0.0, "Hf": 0.04, "Ta": 0.0, "V": 0.01}, "lowest_empty_state_shares": {"O": 0.27, "Si": 0.02, "Hf": 0.0, "Ta": 0.03, "V": 0.68}, "threshold_shift_V": -0.121, "largest_force_left_eV_per_angstrom": 0.093, "dopants": {"Ta": {"effective_coordination_number": 4.59, "oxygen_bond_angstrom": 1.904, "share_of_its_oxygens_on_Si": 0.25, "share_of_its_oxygens_on_Hf": 0.38}, "V": {"effective_coordination_number": 3.8, "oxygen_bond_angstrom": 1.708, "share_of_its_oxygens_on_Si": 0.25, "share_of_its_oxygens_on_Hf": 0.44}}, "Si_O_Si_bridges": 44, "oxygens_on_one_Si": 8, "O_O_bonds": 0}, "structure_from_the_learned_potentials": {"cell_angstrom": [10.5, 10.5, 30.0], "elements": "O O Si Si Si Si O Si O O O Si O O O O O O O O Si Si Si Si O O O O O O O Si O O O O O O Si O Si O O O Si Si Si Si O O Si Si Si O O O Si O O O O O O Si Si Si O O O O O O Hf O O O Hf O Hf O O Hf Hf O Hf O O O O Hf O Hf Hf O O O O O O O O O O O O O O O O Hf O O Hf Hf O Hf O O O O Hf Hf Hf O Hf Hf Hf Hf O O O O O O Hf O O O O Hf Hf O O Hf O O O Ta O O V O V O O O O Ta Ta O Ta O V O O O O O O O O V", "tags": "0100001111100111010100100100001000100110110110111110111110110001001100001121112222212221222111221122212121111112122221121212122112112221121121211111111111111111111111111111", "positions_angstrom": [[1.488, 1.186, 6.97], [3.629, 1.338, 10.113], [5.208, 3.607, 6.314], [2.001, 6.512, 8.535], [0.108, 1.765, 7.665], [2.524, 10.424, 6.744], [10.251, 5.778, 11.202], [8.167, 0.082, 11.972], [0.294, 3.242, 11.138], [3.937, 0.002, 12.302], [6.038, 3.623, 12.969], [10.142, 4.735, 7.965], [2.964, 9.984, 8.263], [6.162, 9.136, 14.261], [4.84, 9.516, 10.066], [8.448, 10.258, 13.51], [0.076, 7.246, 5.171], [7.577, 3.196, 15.013], [6.92, 10.474, 6.183], [5.525, 8.137, 11.935], [5.449, 0.636, 6.517], [6.545, 5.991, 6.456], [7.633, 9.677, 14.786], [3.738, 6.014, 6.179], [5.057, 3.62, 7.931], [6.325, 3.835, 10.206], [7.717, 6.801, 5.7], [5.443, 2.107, 5.837], [2.614, 6.814, 5.347], [1.752, 9.341, 5.812], [1.895, 7.094, 10.034], [5.653, 4.68, 8.994], [9.348, 0.839, 7.155], [1.266, 7.563, 7.539], [7.132, 7.545, 9.887], [9.539, 5.99, 7.144], [3.376, 6.123, 7.764], [1.422, 0.867, 11.507], [9.648, 4.348, 10.832], [9.103, 8.836, 6.286], [5.24, 9.781, 11.61], [0.193, 1.503, 9.251], [10.342, 3.314, 7.184], [3.558, 7.117, 13.137], [6.804, 4.267, 11.743], [9.23, 7.217, 6.1], [3.017, 1.225, 11.641], [5.993, 6.895, 10.818], [4.954, 5.942, 9.98], [9.209, 4.378, 9.254], [0.148, 1.657, 10.864], [4.172, 0.146, 9.142], [0.433, 7.175, 10.801], [8.393, 3.97, 11.752], [9.881, 7.844, 9.714], [0.859, 7.72, 12.289], [2.617, 3.628, 13.64], [7.96, 9.428, 8.38], [3.122, 2.619, 12.448], [8.52, 9.328, 11.064], [6.523, 4.466, 5.888], [3.907, 4.44, 5.751], [3.986, 0.092, 5.997], [8.386, 8.54, 9.688], [1.427, 7.761, 5.922], [8.323, 10.082, 6.953], [3.857, 4.255, 14.449], [6.054, 5.962, 14.546], [5.176, 6.732, 5.989], [1.083, 5.178, 8.575], [6.45, 5.825, 8.107], [5.37, 0.556, 8.136], [7.319, 1.655, 20.716], [3.945, 10.162, 19.448], [7.498, 4.204, 23.007], [5.307, 10.326, 17.335], [5.912, 9.344, 19.222], [9.224, 5.83, 21.016], [7.499, 7.985, 24.386], [0.503, 6.739, 22.804], [3.998, 4.21, 23.016], [5.749, 5.321, 23.29], [3.997, 7.988, 24.392], [0.558, 5.733, 19.032], [5.749, 0.077, 23.299], [0.498, 4.209, 23.016], [9.248, 1.44, 24.779], [7.433, 0.319, 19.191], [2.247, 1.444, 24.786], [3.998, 2.74, 24.41], [5.749, 1.442, 24.776], [0.664, 6.766, 20.723], [7.292, 6.728, 20.724], [0.107, 3.433, 19.832], [2.249, 9.137, 24.823], [2.248, 3.889, 24.829], [4.295, 2.159, 18.344], [0.159, 8.614, 20.204], [9.245, 3.885, 24.828], [0.501, 9.463, 23.006], [3.991, 1.491, 22.823], [2.475, 7.865, 20.601], [2.247, 6.694, 24.77], [4.201, 7.448, 18.55], [7.497, 1.487, 22.821], [6.747, 2.228, 17.592], [1.571, 3.04, 17.491], [4.091, 4.829, 19.3], [5.727, 5.472, 21.251], [5.914, 3.981, 18.82], [5.775, 0.23, 21.157], [3.986, 6.739, 22.806], [9.258, 9.849, 19.456], [0.5, 7.987, 24.391], [5.75, 9.132, 24.818], [2.248, 0.082, 23.304], [7.498, 9.459, 23.0], [7.198, 5.555, 19.08], [9.422, 9.131, 17.609], [3.997, 9.464, 23.006], [2.023, 9.471, 19.479], [0.498, 2.74, 24.411], [4.024, 1.38, 20.565], [9.25, 6.69, 24.758], [0.672, 1.758, 20.696], [9.248, 5.32, 23.29], [2.248, 5.327, 23.295], [4.058, 6.509, 20.53], [7.946, 8.5, 20.132], [5.752, 3.886, 24.829], [5.559, 2.702, 20.479], [2.196, 0.303, 21.208], [5.747, 6.692, 24.757], [0.5, 1.492, 22.824], [7.498, 2.738, 24.407], [2.231, 5.42, 21.109], [9.263, 0.717, 21.111], [9.247, 9.13, 24.816], [7.9, 3.288, 19.784], [9.184, 4.716, 18.944], [9.25, 0.076, 23.299], [9.048, 3.555, 17.361], [7.497, 6.733, 22.802], [2.05, 4.27, 19.004], [1.659, 7.046, 14.952], [8.315, 8.284, 15.304], [6.535, 0.251, 11.779], [3.047, 7.264, 17.115], [5.676, 4.432, 16.783], [6.672, 5.901, 11.884], [1.312, 1.996, 16.162], [8.992, 6.411, 17.474], [5.201, 1.457, 17.083], [2.512, 5.556, 17.347], [2.487, 2.687, 20.332], [10.103, 1.494, 16.019], [0.562, 0.469, 19.156], [5.68, 3.936, 14.962], [5.192, 7.49, 14.121], [6.864, 8.194, 17.745], [8.333, 2.171, 16.318], [1.824, 4.977, 13.081], [1.889, 6.712, 13.394], [5.561, 7.916, 20.622], [1.828, 8.526, 17.713], [1.628, 2.822, 14.61], [9.201, 1.219, 11.468], [2.304, 0.758, 16.342], [7.6, 0.376, 15.854], [4.222, 7.751, 15.654], [5.047, 2.106, 15.469], [8.388, 7.9, 17.043]]}, "structure_after_r2SCAN": {"cell_angstrom": [10.5, 10.5, 30.0], "elements": "O O Si Si Si Si O Si O O O Si O O O O O O O O Si Si Si Si O O O O O O O Si O O O O O O Si O Si O O O Si Si Si Si O O Si Si Si O O O Si O O O O O O Si Si Si O O O O O O Hf O O O Hf O Hf O O Hf Hf O Hf O O O O Hf O Hf Hf O O O O O O O O O O O O O O O O Hf O O Hf Hf O Hf O O O O Hf Hf Hf O Hf Hf Hf Hf O O O O O O Hf O O O O Hf Hf O O Hf O O O Ta O O V O V O O O O Ta Ta O Ta O V O O O O O O O O V", "tags": "0100001111100111010100100100001000100110110110111110111110110001001100001121112222212221222111221122212121111112122221121212122112112221121121211111111111111111111111111111", "positions_angstrom": [[1.488, 1.186, 6.97], [3.606, 1.331, 10.101], [5.208, 3.607, 6.314], [2.001, 6.512, 8.535], [0.108, 1.765, 7.665], [2.524, 10.424, 6.744], [10.25, 5.781, 11.186], [8.142, 0.061, 11.98], [0.263, 3.233, 11.139], [3.901, -0.016, 12.288], [5.995, 3.557, 12.927], [10.142, 4.735, 7.965], [2.964, 9.984, 8.263], [6.103, 9.064, 14.191], [4.844, 9.524, 10.064], [8.419, 10.191, 13.508], [0.076, 7.246, 5.171], [7.52, 3.073, 14.973], [6.92, 10.474, 6.183], [5.483, 8.113, 11.899], [5.449, 0.636, 6.517], [6.545, 5.991, 6.456], [7.574, 9.559, 14.745], [3.738, 6.014, 6.179], [5.057, 3.62, 7.931], [6.329, 3.834, 10.196], [7.717, 6.801, 5.7], [5.443, 2.107, 5.837], [2.614, 6.814, 5.347], [1.752, 9.341, 5.812], [1.895, 7.097, 10.031], [5.653, 4.68, 8.994], [9.348, 0.839, 7.155], [1.266, 7.563, 7.539], [7.14, 7.516, 9.895], [9.539, 5.99, 7.144], [3.376, 6.123, 7.764], [1.393, 0.848, 11.495], [9.632, 4.354, 10.832], [9.103, 8.836, 6.286], [5.218, 9.763, 11.622], [0.171, 1.502, 9.251], [10.342, 3.314, 7.184], [3.555, 7.02, 13.105], [6.777, 4.254, 11.743], [9.23, 7.217, 6.1], [2.989, 1.203, 11.623], [5.971, 6.888, 10.807], [4.939, 5.931, 9.961], [9.204, 4.383, 9.251], [0.119, 1.648, 10.866], [4.172, 0.146, 9.142], [0.43, 7.178, 10.791], [8.374, 4.005, 11.757], [9.88, 7.853, 9.711], [0.864, 7.72, 12.279], [2.56, 3.585, 13.6], [7.96, 9.428, 8.38], [3.092, 2.61, 12.4], [8.5, 9.32, 11.058], [6.523, 4.466, 5.888], [3.907, 4.44, 5.751], [3.986, 0.092, 5.997], [8.377, 8.532, 9.685], [1.427, 7.761, 5.922], [8.323, 10.082, 6.953], [3.794, 4.179, 14.438], [6.028, 5.829, 14.55], [5.176, 6.732, 5.989], [1.083, 5.178, 8.575], [6.45, 5.825, 8.107], [5.37, 0.556, 8.136], [7.239, 1.448, 20.639], [3.857, 9.977, 19.381], [7.405, 4.003, 22.936], [5.215, 10.175, 17.263], [5.821, 9.153, 19.14], [9.141, 5.638, 20.951], [7.406, 7.784, 24.315], [0.41, 6.537, 22.734], [3.905, 4.008, 22.946], [5.656, 5.119, 23.219], [3.903, 7.786, 24.321], [0.473, 5.544, 18.965], [5.656, -0.125, 23.228], [0.405, 4.007, 22.945], [9.155, 1.238, 24.708], [7.355, 0.126, 19.101], [2.154, 1.242, 24.715], [3.905, 2.538, 24.339], [5.655, 1.24, 24.705], [0.582, 6.571, 20.656], [7.21, 6.546, 20.66], [0.035, 3.236, 19.765], [2.155, 8.935, 24.752], [2.155, 3.687, 24.758], [4.187, 1.986, 18.245], [0.079, 8.417, 20.122], [9.152, 3.683, 24.757], [0.408, 9.261, 22.935], [3.898, 1.289, 22.752], [2.388, 7.668, 20.523], [2.154, 6.492, 24.699], [4.134, 7.288, 18.468], [7.404, 1.285, 22.75], [6.662, 2.07, 17.563], [1.482, 2.864, 17.407], [4.005, 4.648, 19.238], [5.644, 5.272, 21.169], [5.84, 3.822, 18.797], [5.695, 0.03, 21.084], [3.893, 6.537, 22.735], [9.176, 9.65, 19.374], [0.407, 7.785, 24.32], [5.657, 8.931, 24.747], [2.155, -0.119, 23.233], [7.405, 9.258, 22.929], [7.134, 5.383, 19.009], [9.338, 8.931, 17.53], [3.903, 9.262, 22.935], [1.934, 9.275, 19.406], [0.405, 2.538, 24.34], [3.931, 1.176, 20.504], [9.156, 6.488, 24.687], [0.584, 1.557, 20.621], [9.155, 5.118, 23.219], [2.155, 5.125, 23.224], [3.973, 6.326, 20.459], [7.866, 8.309, 20.065], [5.658, 3.684, 24.758], [5.472, 2.483, 20.385], [2.102, 0.102, 21.135], [5.653, 6.49, 24.686], [0.407, 1.29, 22.753], [7.405, 2.536, 24.336], [2.144, 5.225, 21.04], [9.175, 0.514, 21.034], [9.154, 8.928, 24.745], [7.822, 3.112, 19.765], [9.108, 4.533, 18.902], [9.157, -0.125, 23.228], [8.978, 3.363, 17.336], [7.403, 6.531, 22.731], [1.973, 4.084, 18.93], [1.677, 6.97, 14.928], [8.223, 8.135, 15.218], [6.513, 0.233, 11.79], [2.98, 7.103, 17.026], [5.602, 4.264, 16.752], [6.606, 5.888, 11.899], [1.212, 1.868, 16.04], [8.913, 6.218, 17.374], [5.126, 1.309, 17.007], [2.446, 5.404, 17.299], [2.402, 2.479, 20.244], [10.009, 1.367, 15.886], [0.477, 0.277, 19.077], [5.615, 3.806, 14.933], [5.197, 7.365, 14.089], [6.784, 8.004, 17.669], [8.244, 2.021, 16.267], [1.798, 4.946, 13.028], [1.879, 6.668, 13.355], [5.481, 7.724, 20.544], [1.761, 8.363, 17.625], [1.536, 2.77, 14.527], [9.174, 1.206, 11.476], [2.198, 0.622, 16.155], [7.507, 0.216, 15.851], [4.214, 7.611, 15.61], [4.99, 1.964, 15.375], [8.303, 7.705, 16.956]]}, "run_times": ["melt and quench of 2 cells with the learned potential PET-MAD, 64 runs (172 atoms): 1,992 to 7,139 s each on 4 vCPUs (AMD EPYC, Intel Xeon).", "r²SCAN relaxation, 128 runs (172 atoms): 123 to 1,000 s each on 16 vCPUs (AMD EPYC, Intel Xeon).", "HSE06 single point, 4 runs (172 atoms): 624 to 1,039 s each on 16 vCPUs (AMD EPYC, Intel Xeon)."]}